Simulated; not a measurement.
{"formula": "Rh2IrGa3", "space_group": "P4/mmm", "property": "surface energy and work function", "of": {"face": "(1 0 0)", "termination": "half a plane of Ga, with Rh2Ir at 1.51 Å beneath it as cut"}, "method": {"name": "r²SCAN on a slab", "program": "dft", "known_error": "In our r²SCAN tests, work functions were 0.2 eV too low on average and up to 0.7 (37 faces of 16 crystals), and five elements' mean surface energies within 21% of measurement; compounds' are untested."}, "notes": ["The surface stress is rough: in our test on one face of a metal, it went from 0.8 to 1.9 N/m with the mesh and the thickness.", "The cut leaves half of one plane on each side, and a face that ends in a whole plane can have very different values.", "The slab is bare and stoichiometric. A learned potential (PET-OMat) chose its cut and starting positions, from which r²SCAN relaxed it. A reconstruction may have been missed, and no other thickness was tried.", "The values leave out spin–orbit coupling."], "structure": {"cell": {"a": 3.01, "c": 9.039}, "sites": [["Rh", "2g", 0, 0, 0.3342], ["Ir", "1a", 0, 0, 0], ["Ga", "1d", 0.5, 0.5, 0.5], ["Ga", "2h", 0.5, 0.5, 0.1695]], "relaxed_in": "r²SCAN", "starting_structure": "a calculated one from the Alexandria database", "slab": {"atoms": 60, "thickness_A": 15.0, "surface_cell": {"a": 6.02, "b": 9.53, "gamma": 71.6}}}, "values": {"surface_energy_J_per_m2": 1.5, "work_function_eV": 4.41, "tensile_surface_stress_averaged_over_directions_N_per_m": 2.3, "outer_atoms_move_out_from_slab_middle_A": {"Ga": -0.24}}, "ground_state": {"method": "r²SCAN", "program": "dft", "energy_above_hull_meV_per_atom": 2, "magnetic_order": "none"}, "notes_on_the_results": {"notes": ["The cut breaks 33.1 Ga–Ga (2.99 to 3.06 Å), 29.4 Rh–Ga (2.60 Å), 14.7 Ir–Ga (2.62 Å), 7.4 Rh–Rh (3.01 Å) and 3.7 Ir–Ir (3.01 Å) bonds per nm², for the two new faces together."]}, "run_times": {"this_property": ["The learned potential PET-OMat, first guess at the structure, which DFT may not use (6 atoms): 8 s on 4 vCPUs (AMD EPYC).", "The learned potential PET-OMat, screening and relaxations of candidate slabs, 3 runs (at most 112 atoms): from 28 s (1 face) to 3.8 min (14 faces) on 16 vCPUs (AMD EPYC), summing to 5.5 min.", "r²SCAN relaxation in a fixed cell, 3 runs (cell with vacuum): from 13 s (24 atoms, 81 k-points, 5 steps) to 88 s (30 atoms, 36 k-points, 4 steps) on 16 vCPUs, summing to 2.6 min.", "r²SCAN single point, 5 runs: from 6 s (12 atoms, 1,352 k-points) to 89 s (60 atoms, 81 k-points, cell with vacuum) on 16 vCPUs, summing to 3.5 min.", "r²SCAN single point (6 atoms, 2,790 k-points): 71 s on 4 vCPUs (Intel Xeon).", "Together these used 3.2 vCPU-hours.", "These runs were for 3 cuts of its faces together."]}}